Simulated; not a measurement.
{"formula": "ScNiPtSn", "space_group": "F-43m", "property": "orbital make-up of the electronic states", "method": {"name": "r²SCAN, with Löwdin's projections of the states", "program": "our DFT code", "known_error": "In our tests on 61 crystals, our DFT code and VASP agreed within 0.05 eV on a centre and 1 point on a share nine times in ten, but another choice of orbitals often changes a share by 10 to 60% of itself, and typically moves a centre by 0.1 eV, or by 0.3 for an early metal's d and 0.7 for a metal's p."}, "notes": ["Our DFT code projects the states on free atoms' orbitals, made orthogonal by Löwdin's method, and our own script averages over energy, so counts and shares are approximate.", "A shell's centre is the mean energy of the middle 80% of its filled states, over all its element's atoms, and its marks are the means around their 10% and 90% points. Its count includes its share of the bonds, so a formally empty shell has one too.", "Energies are from the Fermi level, and states are counted down to −12 eV, or −17 for Sc 3d, Sn 5s and Sn 5p. A shell may have gaps between its marks, so its centre is a mean and needn't be a level. Weight in a distant band can pull a mark far out, and the centre too.", "Densities of states are of both spins, and are converged to about 5%, except beside narrow peaks and in dips. Those at the Fermi level are averaged over about 0.1 eV, so beside a steep edge they take in its tail.", "The rest of the states lies in shells that aren't named, such as most elements' outer s, or in no orbital, as between the atoms. Most metals' empty p shells aren't projected on, so their neighbours' counts and shares take in part of that weight.", "The d shell of Sc is wide enough to take in part of the neighbours' states, so its weight in the filled states and at the Fermi level can be too high.", "These states are calculated without spin–orbit coupling, which would split Pt 5d and Sn 5p."], "values": {"filled_shells": {"Sc 3d": {"electrons_per_atom": 1.9, "centre_eV": -2.88, "lower_mark_eV": -6.3, "upper_mark_eV": -0.5}, "Ni 3d": {"electrons_per_atom": 9.0, "centre_eV": -1.64, "lower_mark_eV": -2.8, "upper_mark_eV": -0.6}, "Pt 5d": {"electrons_per_atom": 9.0, "centre_eV": -4.05, "lower_mark_eV": -5.4, "upper_mark_eV": -2.1}, "Sn 5s": {"electrons_per_atom": 1.4, "centre_eV": -8.71, "lower_mark_eV": -10.1, "upper_mark_eV": -3.3}, "Sn 5p": {"electrons_per_atom": 3.1, "centre_eV": -4.11, "lower_mark_eV": -6.3, "upper_mark_eV": -1.1}}, "states_at_the_fermi_level_per_eV_per_atom": 0.53, "mean_states_per_eV_per_atom_in_ranges_from_the_fermi_level": {"−1.5 to 0 eV": 0.7, "−0.3 to 0 eV": 0.52, "0 to 0.3 eV": 0.57, "0 to 1.5 eV": 0.37}, "shares_at_the_fermi_level_percent": {"Ni 3d": 35, "Sc 3d": 24, "Sn 5p": 17, "Pt 5d": 13, "Sn 5s": 2, "the rest": 10}, "states_at_the_fermi_level_per_eV_per_atom_of_its_element": {"Sc 3d": 0.5, "Ni 3d": 0.74, "Pt 5d": 0.27, "Sn 5s": 0.042, "Sn 5p": 0.36}}, "structure": {"cell": {"a": 6.409}, "sites": [["Sc", "4a", 0, 0, 0], ["Ni", "4c", 0.25, 0.25, 0.25], ["Pt", "4d", 0.75, 0.75, 0.75], ["Sn", "4b", 0.5, 0.5, 0.5]], "relaxed_in": "r²SCAN", "starting_structure": "a calculated one from the Open Quantum Materials Database"}, "ground_state": {"method": "r²SCAN", "program": "our DFT code", "energy_above_hull_meV_per_atom": 96, "magnetic_order": "none"}, "notes_on_the_results": {"notes": ["Within 1.5 eV of the Fermi level the density of states, per eV and atom and averaged over about 0.1 eV, is highest (2.51) at the lower end of that range. Within 1.5 eV of the Fermi level it is lowest (0.16) at −1.05 eV."]}, "run_times": {"this_property": ["Our DFT code, r²SCAN single point with density of states (4 atoms, 10×10×10 k-mesh, 18×18×18 k-mesh for the density of states): 22 s on 4 vCPUs (AMD EPYC)."]}}